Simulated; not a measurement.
{"formula": "Li5SbS4Cl2", "space_group": "Amm2", "property": "band gap", "method": {"name": "HSE06, without phonons or spin–orbit coupling, but for the values that name the coupling", "program": "dft", "known_error": "In our tests on 150 semiconductors to which it gave 1 to 4 eV, HSE06 missed the measured gap by 0.3 eV on average, and was up to about 1 eV too narrow in ionic ones."}, "notes": ["HSE06's band edges were sought on its k-mesh, at points where the ground state's bands lie at or near their edges, and where its own levels pointed to a narrower gap. So a place that symmetry doesn't fix is usually taken from those bands, and is only rough.", "The change that spin–orbit coupling makes to the gap is from HSE06 made self-consistent with it.", "Coordinates of k are in the reciprocal axes of the conventional cell."], "values": {"band_gap_eV": 3.3, "gap_type": "indirect", "valence_top_at": "near k = (0.48, 1, 0.13)", "conduction_bottom_at": "near k = (0, 1, 0.2)", "least_direct_gap_eV": 3.39, "least_direct_gap_at": "near k = (0, 1, 0.11)", "band_gap_with_spin_orbit_eV": 3.31, "least_direct_gap_with_spin_orbit_eV": 3.39}, "structure": {"cell": {"a": 7.339, "b": 10.813, "c": 6.045}, "sites": [["Li", "2a", 0, 0, 0], ["Li", "8f", 0.2457, 0.1926, 0.4925], ["Sb", "2b", 0.5, 0, 0.9486], ["S", "4c", 0.2403, 0, 0.7231], ["S", "4e", 0.5, 0.1759, 0.177], ["Cl", "4d", 0, 0.1754, 0.2254]], "relaxed_in": "r²SCAN", "starting_structure": "a calculated one, made by putting other elements into a structure from the Materials Project or the Crystallography Open Database and relaxing it with the learned potential PET-OMat"}, "ground_state": {"method": "r²SCAN", "program": "dft", "energy_above_hull_meV_per_atom": 21, "band_gap_eV": 2.56, "band_gap_with_spin_orbit_eV": 2.57, "magnetic_order": "none"}, "run_times": {"this_property": ["HSE06 single point with band energies, 2 runs (12 atoms): 19 s (3×3×3 k-mesh, bands at 4 k-points) and 25 s (45 k-points, bands at 8 k-points) on 16 vCPUs (Intel Xeon).", "HSE06+SOC single point with band energies (12 atoms, 3×3×3 k-mesh, bands at 4 k-points): 96 s on 16 vCPUs (Intel Xeon).", "Together these used 37 vCPU-minutes."]}}